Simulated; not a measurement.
{"formula": "ZnIn2Te4", "space_group": "P-42m", "property": "band gap", "method": {"name": "HSE06, without phonons or spin–orbit coupling, but for the values that name the coupling", "program": "dft", "known_error": "In our tests on 150 semiconductors to which it gave 1 to 4 eV, HSE06 missed the measured gap by 0.3 eV on average, and was up to about 1 eV too narrow in ionic ones."}, "notes": ["The change that spin–orbit coupling makes to the gap is from HSE06 made self-consistent with it.", "In our tests on 16 gaps under 4 eV, HSE06 with the coupling was 0.2 eV narrower than measured on average, and it can be 1 eV narrower in an ionic crystal."], "values": {"band_gap_eV": 1.53, "gap_type": "direct", "valence_top_at": "Γ", "conduction_bottom_at": "Γ", "least_direct_gap_eV": 1.53, "band_gap_with_spin_orbit_eV": 1.22, "least_direct_gap_with_spin_orbit_eV": 1.22}, "measured": ["Measured on ZnIn2Te4 (phase not stated): band gap 1.41 eV (85 K, indirect, unpolarized, reflection).", "Measured on ZnIn2Te4 (β, chalcopyrite type): band gap 1.4 eV.", "Measured on ZnIn2Te4 (phase not stated): band gap 1.35 eV (300 K, indirect, unpolarized reflection).", "Measured on ZnIn2Te4 (phase not stated): smallest direct gap 1.9 eV (85 K, unpolarized reflection).", "Measured on ZnIn2Te4 (I-4): smallest direct gap 1.87 eV (reflectivity)."], "structure": {"cell": {"a": 6.19, "c": 6.115}, "sites": [["Zn", "1a", 0, 0, 0], ["In", "2f", 0.5, 0, 0.5], ["Te", "4n", 0.2647, 0.2647, 0.2139]], "relaxed_in": "r²SCAN+rVV10", "starting_structure": "a calculated one from the Alexandria database"}, "ground_state": {"method": "r²SCAN+rVV10", "program": "dft", "energy_above_hull_meV_per_atom": 0, "band_gap_eV": 1.18, "band_gap_with_spin_orbit_eV": 0.91, "magnetic_order": "none"}, "run_times": {"this_property": ["HSE06 single point with band energies, 2 runs (7 atoms, bands at 1 k-point): 9 s (3×3×3 k-mesh) and 12 s (54 k-points) on 16 vCPUs (AMD EPYC).", "HSE06+SOC single point with band energies (7 atoms, 3×3×3 k-mesh, bands at 1 k-point): 46 s on 16 vCPUs (AMD EPYC).", "Together these used 18 vCPU-minutes."]}}